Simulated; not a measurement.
{"formula": "Ca2NiMnO6", "space_group": "P312", "property": "relaxed structure and formation energy", "method": {"name": "r²SCAN+U (U = 2.4 eV on Ni and 1.7 eV on Mn)", "program": "dft", "known_error": "On oxides and halides with a U in our tests, it missed measured formation enthalpies by 0.03 eV per atom and volumes by 1% on average. Its competing phases and elements may have used one too. Put on one zero, their energies agreed within 0.13 meV per atom in nine of ten, but about one magnetic run in fifty ended in another state."}, "notes": ["A learned potential took the relaxation's first steps, and DFT finished it. No distortion of lower symmetry was looked for, except any that an order of spins or orbitals brings, so the crystal may be unstable against one.", "The hull is built from a list of measured and predicted phases of these elements, in the same method. Most of those were relaxed by a learned potential and then loosely by DFT, which in a few left the potential's cell as it was.", "The energies of the metals with a U, and of O₂, F₂ and Cl₂, each have a shift that is fitted to measured formation enthalpies.", "A label such as Ca1 counts that element's sites, in the structure's order.", "The formation energy is relative to fcc Ca, Ni's fitted energy, Mn's fitted energy and O₂'s fitted energy.", "Our list of phases has no other structure of this formula, so none was compared.", "In our tests on oxides, the gap in r²SCAN with a U missed measured ones by 0.5 eV on average, and was about as often too wide as too narrow.", "r²SCAN+U can choose the wrong magnetic order, or give one to a crystal that really has none."], "caution": "Some of these results are doubtful; see the notes after them.", "structure": {"cell": {"a": 5.423, "c": 4.88}, "sites": [["Ca", "1a", 0, 0, 0], ["Ca", "1d", "1/3", "2/3", 0.5], ["Ni", "1e", "2/3", "1/3", 0], ["Mn", "1f", "2/3", "1/3", 0.5], ["O", "6l", 0.4012, 0.0679, 0.2479]], "relaxed_in": "r²SCAN+U (U = 2.4 eV on Ni and 1.7 eV on Mn)", "before_relaxation": {"source": "a calculated one from the Alexandria database", "space_group": "P312", "cell": {"a": 5.478, "c": 4.937}, "sites": [["Ca", "1a", 0, 0, 0], ["Ca", "1d", "1/3", "2/3", 0.5], ["Ni", "1e", "2/3", "1/3", 0], ["Mn", "1f", "2/3", "1/3", 0.5], ["O", "6l", 0.4003, 0.0669, 0.2465]]}}, "values": {"formation_energy_eV_per_atom": -2.182, "energy_above_hull_meV_per_atom": 23, "band_gap_eV": 1.82, "gap_is_direct": false, "least_direct_gap_eV": 2.01, "density_g_per_cm3": 3.87, "volume_Å3_per_atom": 12.43, "magnetic_order": "ferromagnetic", "kind_of_order_is_decided_in_this_method": false, "net_moment_μB_per_formula_unit": 3.0, "dimensions_of_bonding": 3, "is_polar": false, "nearest_neighbours_Å": {"Ni–O": 1.88, "Mn–O": 1.89, "Ca–O": 2.35}, "neighbours": {"Ca1": "6 O at 2.35 Å [CaO₆ octahedron, angles 74 to 97°]", "Ca2": "6 O at 2.36 Å [CaO₆ octahedron, angles 74 to 97°]", "Ni": "6 O at 1.88 Å [NiO₆ octahedron, angles 83 to 97°]", "Mn": "6 O at 1.89 Å [MnO₆ octahedron, angles 82 to 98°]", "O": "1 Ni at 1.88 Å, 1 Mn at 1.89 Å (Ni–O–Mn 81°) and 2 Ca at 2.35 and 2.36 Å"}, "shortest_distances_of_other_pairs_Å": {"Ni–Mn": 2.44, "Ca–Ni": 3.13, "Ca–Mn": 3.13, "Ca–Ca": 3.97}, "lowest_mixture_of_other_formulas": [{"formula": "Ca2Mn3O8", "space_group": "C2/m", "share_of_atoms": 0.279, "formation_energy_eV_per_atom": -2.432, "structure_is_from": "the Materials Project"}, {"formula": "CaO2", "space_group": "C2/c", "share_of_atoms": 0.257, "formation_energy_eV_per_atom": -2.259, "structure_is_from": "OQMD"}, {"formula": "Ca2MnO4", "space_group": "I4_1/acd", "share_of_atoms": 0.25, "formation_energy_eV_per_atom": -2.784, "structure_is_from": "the Materials Project"}, {"formula": "Ni7O8", "space_group": "Fm-3m", "share_of_atoms": 0.214, "formation_energy_eV_per_atom": -1.166, "structure_is_from": "our own calculations"}], "energy_above_that_mixture_meV_per_atom": 23}, "notes_on_the_results": {"notes": ["Through its 6 O, Ca1 shares edges with 3 Ni, and corners with 6 Ca (Ca–O–Ca 115°) and 6 Mn. Through its 6 O, Ca2 shares edges with 3 Mn, and corners with 6 Ca (Ca–O–Ca 115°) and 6 Ni. Through its 6 O, Ni shares faces with 2 Mn, edges with 3 Ca, and corners with 6 Ca. Through its 6 O, Mn shares faces with 2 Ni, edges with 3 Ca, and corners with 6 Ca.", "The magnetic order is undecided, since the lowest states are too close to rank with confidence.", "The gap depends on the order: in r²SCAN+U and on the same k-points, another state, with opposed spins and no net moment, has a gap that is 0.05 eV wider.", "Occupations of the d shells' natural orbitals, out of 1 for each spin, with U = 1.7 eV on Mn and 2.4 eV on Ni: Ni, 1.00 × 3, 0.54 × 2 in both spins; Mn, majority 1.00, 0.99 × 2, 0.49 × 2 and minority 0.34 × 2, 0.14, 0.13 × 2.", "The band gap runs from the top of the valence bands at Γ in the minority spin to the bottom of the conduction bands at L in the other. The least direct gap within one spin lies at a point near k = (0, 0, 0.08). Here k is in the reciprocal axes of the conventional cell."]}, "run_times": {"relaxation_and_ground_state": ["The learned potential PET-OMat, first guess at the structure, which DFT may not use (10 atoms): 11 s on 4 vCPUs (AMD EPYC).", "r²SCAN+U single point, 10 runs (spin-polarised): from 12 s (10 atoms, 96 k-points, light settings) to 37 s (20 atoms, 48 k-points, light settings) on 4 vCPUs (AMD EPYC), summing to 3.7 min.", "r²SCAN+U single point, 3 runs (spin-polarised): from 37 s (20 atoms, 192 k-points) to 94 s (40 atoms, 96 k-points) on 16 vCPUs (AMD EPYC), summing to 2.9 min.", "r²SCAN+U relaxation (10 atoms, 96 k-points, spin-polarised, 5 steps): 19 s on 4 vCPUs (AMD EPYC).", "r²SCAN+U single point (10 atoms, 96 k-points, light settings): 8 s on 4 vCPUs (AMD EPYC).", "r²SCAN+U single point with band energies, 2 runs (10 atoms, 384 k-points, spin-polarised): 14 s (bands at 36 k-points) and 15 s (bands at 82 k-points) on 16 vCPUs (AMD EPYC).", "Together these used 71 vCPU-minutes."]}}